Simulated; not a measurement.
{"formula": "Cs3K3CdCl8", "space_group": "R-3m", "property": "orbital make-up of the electronic states", "method": {"name": "r²SCAN+rVV10, with Löwdin's projections of the states", "program": "our DFT code", "known_error": "In our tests on 61 crystals, our DFT code and VASP agreed within 0.05 eV on a centre and 1 point on a share nine times in ten, but another choice of orbitals often changes a share by 10 to 60% of itself, and typically moves a centre by 0.1 eV, or by 0.3 for an early metal's d and 0.7 for a metal's p."}, "notes": ["Our DFT code projects the states on free atoms' orbitals, made orthogonal by Löwdin's method, and our own script averages over energy, so counts and shares are approximate.", "A shell's centre is the mean energy of the middle 80% of its filled states, over all its element's atoms, and its marks are the means around their 10% and 90% points. Its count includes its share of the bonds, so a formally empty shell has one too.", "In our tests against measurement (in arXiv:1505.05245 and arXiv:2007.11150), r²SCAN put the d states of Zn and Cd 1.6 to 3.2 eV too high.", "Energies are from the valence-band top, and states are counted down to −17 eV. A shell may have gaps between its marks, so its centre is a mean and needn't be a level. Weight in a distant band can pull a mark far out, and the centre too.", "The shares of the highest filled and the lowest empty state are means over any states that are degenerate with them. Those within 0.3 eV can differ, since a flatter band nearby can outweigh that state.", "The empty d shell of Cs isn't projected on, so the other atoms' shares take in part of that weight.", "These states are calculated without spin–orbit coupling, which would split Cs 5p.", "The remaining notes are on the crystal's structure and ground state.", "The gap of a halide in r²SCAN+rVV10 is typically 25 to 35% too narrow, by our tests."], "caution": "Some of these results are doubtful; see the notes after them.", "structure": {"cell": {"a": 8.893, "c": 23.658}, "sites": [["Cs", "9d", 0.5, 0, 0.5], ["K", "9e", 0.5, 0, 0], ["Cd", "3a", 0, 0, 0], ["Cl", "6c", 0, 0, 0.2605], ["Cl", "18h", 0.1436, 0.8564, 0.0637]], "relaxed_in": "r²SCAN+rVV10", "starting_structure": "a calculated one from the Alexandria database"}, "values": {"filled_shells": {"Cs 5p": {"electrons_per_atom": 6.0, "centre_eV": -6.07, "lower_mark_eV": -6.3, "upper_mark_eV": -5.8}, "K 3p": {"electrons_per_atom": 6.0, "centre_eV": -10.98, "lower_mark_eV": -11.1, "upper_mark_eV": -10.9}, "Cd 4d": {"electrons_per_atom": 10.0, "centre_eV": -5.96, "lower_mark_eV": -6.1, "upper_mark_eV": -5.7}, "Cl 3p": {"electrons_per_atom": 5.8, "centre_eV": -0.62, "lower_mark_eV": -1.6, "upper_mark_eV": -0.2}}, "shares_within_0.3_eV_of_the_valence_band_top_percent": {"Cl 3p": 96, "Cd 4d": 2, "the rest": 2}, "shares_within_0.3_eV_of_the_conduction_band_bottom_percent": {"Cl 3p": 10, "the rest": 90}, "shares_of_the_highest_filled_state_percent": {"Cl 3p": 93, "Cd 4d": 5, "the rest": 2}, "shares_of_the_lowest_empty_state_percent": {"Cl 3p": 8, "the rest": 92}}, "ground_state": {"method": "r²SCAN+rVV10", "program": "our DFT code", "energy_above_hull_meV_per_atom": 56, "magnetic_order": "none"}, "notes_on_the_results": {"notes": ["The highest energy at which Cs 5p holds most of the states is −5.94 eV, with no empty range between that and the next filled states. The highest energy at which K 3p holds most of the states is −10.84 eV, and the next band begins 4.35 eV above that.", "The rest of the states lies in shells that aren't named, such as most elements' outer s, or in no orbital, as between the atoms. At the conduction-band bottom it is so large that the named shells are a poor description. Most metals' empty p shells aren't projected on, so their neighbours' counts and shares take in part of that weight."]}, "run_times": {"this_property": ["Our DFT code, r²SCAN+rVV10 single point with density of states (15 atoms, 4×4×4 k-mesh, 8×8×8 k-mesh for the density of states): 56 s on 16 vCPUs (Intel Xeon)."]}}